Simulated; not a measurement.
{"formula": "CuSeO3·2H2O", "space_group": "P2_12_12_1", "property": "a calculation that gave no result", "of": {"calculation": "Bader's analysis"}, "method": {"name": "Bader's analysis, for the crystal as relaxed in r²SCAN+U (U = 3 eV on Cu)", "program": "dft"}, "notes": ["The remaining notes are on the crystal's structure and ground state.", "In our tests on ten oxides and oxychlorides of divalent Cu, the gap in r²SCAN with a U missed measured ones by 0.4 eV on average, and was from 1.0 too narrow to 0.4 too wide.", "r²SCAN+U can choose the wrong magnetic order, or give one to a crystal that really has none."], "structure": {"cell": {"a": 6.616, "b": 7.384, "c": 9.128}, "sites": [["Cu", "4a", 0.2244, 0.0379, 0.0991], ["H", "4a", 0.0098, 0.4484, 0.1566], ["H", "4a", 0.0673, 0.647, 0.1797], ["H", "4a", 0.1189, 0.3158, 0.9446], ["H", "4a", 0.1926, 0.6244, 0.5419], ["Se", "4a", 0.0191, 0.7918, 0.86], ["O", "4a", -0.002, 0.9792, 0.9695], ["O", "4a", 0.019, 0.8923, 0.6902], ["O", "4a", 0.048, 0.0632, 0.3122], ["O", "4a", 0.1861, 0.2956, 0.0411], ["O", "4a", 0.2256, 0.2187, 0.6397]], "relaxed_in": "r²SCAN+U (U = 3 eV on Cu)", "starting_structure": "a measured one from the Crystallography Open Database"}, "ground_state": {"method": "r²SCAN+U", "program": "dft", "energy_above_hull_meV_per_atom": 0, "magnetic_order": "antiferromagnetic"}, "notes_on_the_results": {"notes": ["The DFT code has no result, since this run didn't finish."]}, "run_times": {"this_calculation": ["r²SCAN+U single point with Bader charges, stopped by an error, 3 runs (44 atoms, 96 k-points, spin-polarised): 7.8 to 14 min each on 16 vCPUs (AMD EPYC), summing to 30 min."]}}